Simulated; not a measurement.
{"formula": "Sc3S2", "space_group": "R-3m", "property": "orbital make-up of the electronic states", "method": {"name": "r²SCAN, with Löwdin's projections of the states", "program": "our DFT code", "known_error": "In our tests on 61 crystals, our DFT code and VASP agreed within 0.05 eV on a centre and 1 point on a share nine times in ten, but another choice of orbitals often changes a share by 10 to 60% of itself, and typically moves a centre by 0.1 eV, or by 0.3 for an early metal's d and 0.7 for a metal's p."}, "notes": ["Our DFT code projects the states on free atoms' orbitals, made orthogonal by Löwdin's method, and our own script averages over energy, so counts and shares are approximate.", "A shell's centre is the mean energy of the middle 80% of its filled states, over all its element's atoms, and its marks are the means around their 10% and 90% points. Its count includes its share of the bonds, so a formally empty shell has one too.", "Energies are from the Fermi level, and states are counted down to −17 eV. A shell may have gaps between its marks, so its centre is a mean and needn't be a level. Weight in a distant band can pull a mark far out, and the centre too.", "Densities of states are of both spins, and are converged to about 5%, except beside narrow peaks and in dips. Those at the Fermi level are averaged over about 0.1 eV, so beside a steep edge they take in its tail.", "The rest of the states lies in shells that aren't named, such as most elements' outer s, or in no orbital, as between the atoms. Most metals' empty p shells aren't projected on, so their neighbours' counts and shares take in part of that weight.", "The d shell of Sc is wide enough to take in part of the neighbours' states, so its weight in the filled states and at the Fermi level can be too high."], "caution": "The crystal's structure or ground state is in some doubt; see the notes after the results.", "values": {"filled_shells": {"Sc 3d": {"electrons_per_atom": 1.9, "centre_eV": -2.52, "lower_mark_eV": -8.2, "upper_mark_eV": -0.3}, "S 3p": {"electrons_per_atom": 4.8, "centre_eV": -5.53, "lower_mark_eV": -6.8, "upper_mark_eV": -4.4}}, "states_at_the_fermi_level_per_eV_per_atom": 0.56, "mean_states_per_eV_per_atom_in_ranges_from_the_fermi_level": {"−1.5 to 0 eV": 0.51, "−0.3 to 0 eV": 0.44, "0 to 0.3 eV": 0.8, "0 to 1.5 eV": 0.86}, "shares_at_the_fermi_level_percent": {"Sc 3d": 83, "S 3p": 4, "the rest": 13}, "states_at_the_fermi_level_per_eV_per_atom_of_its_element": {"Sc 3d": 0.77, "S 3p": 0.053}}, "structure": {"cell": {"a": 3.587, "c": 26.326}, "sites": [["Sc", "3a", 0, 0, 0], ["Sc", "6c", 0, 0, 0.2157], ["S", "6c", 0, 0, 0.392]], "relaxed_in": "r²SCAN", "starting_structure": "a calculated one from the Alexandria database"}, "ground_state": {"method": "r²SCAN", "program": "our DFT code", "energy_above_hull_meV_per_atom": 8, "magnetic_order": "ferromagnetic"}, "notes_on_the_results": {"notes": ["Within 1.5 eV of the Fermi level the density of states, per eV and atom and averaged over about 0.1 eV, is highest (1.23) at the upper end of that range. Within 1.5 eV of the Fermi level it is lowest (0.35) at −1.30 eV.", "The remaining notes are on the crystal's structure and ground state.", "DFT often gives a metal weak moments that the real one lacks, so this one's may not be real."]}, "run_times": {"this_property": ["Our DFT code, r²SCAN single point with density of states, 2 runs (10 atoms, 21×21×21 k-mesh for the density of states, spin-polarised): 1.8 min (11×11×11 k-mesh) and 3.2 min (17×17×17 k-mesh) on 16 vCPUs (AMD EPYC)."]}}